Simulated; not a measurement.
{"formula": "NaLiSnSe2", "space_group": "C2/m", "property": "Mössbauer parameters", "of": {"nucleus": "119Sn"}, "method": {"name": "r²SCAN+rVV10", "program": "dft", "known_error": "In our tests its isomer shifts missed 27 measured ones by 0.12 mm/s on average, and its splittings were typically a quarter off, and too large for tin(II)."}, "notes": ["The parameters are for atoms at rest. Velocities are for the γ ray of 23.87 keV. The splitting has the sign of eQVzz, for the excited level's tabulated quadrupole moment Q of −132 mb (Stone, IAEA, INDC(NDS)-0833, 2021).", "The isomer shift is against CaSnO₃ or SnO₂, from the density at the nucleus by a straight line that is fitted to the measured shifts of 27 sites. How well it ranks similar crystals hasn't been tested.", "Spin–orbit coupling is left out, which can move the gradients at and beside Sn. In our tests it moved some heavy elements' by next to nothing, and Bi's in Bi₂Se₃ by over half.", "The remaining notes are on the crystal's structure and ground state.", "The gap in r²SCAN+rVV10 is typically 20 to 30% too narrow, by our tests."], "structure": {"cell": {"a": 15.274, "b": 4.082, "c": 8.294, "beta": 99.34}, "sites": [["Na", "4i", 0.18, 0, 0.2837], ["Li", "4i", 0.198, 0, 0.9181], ["Sn", "4i", 0.4492, 0, 0.2881], ["Se", "4i", 0.154, 0, 0.6162], ["Se", "4i", 0.3665, 0, 0.9755]], "relaxed_in": "r²SCAN+rVV10", "starting_structure": "a calculated one from the Alexandria database"}, "values": {"sites": {"Sn": {"isomer_shift_mm_per_s": 3.14, "quadrupole_splitting_mm_per_s": 1.22, "Vzz_1e21_V_per_m2": -14.7, "asymmetry": 0.16, "Vzz_axis": "at 40° to its shortest bond (to Se)"}}}, "ground_state": {"method": "r²SCAN+rVV10", "program": "dft", "energy_above_hull_meV_per_atom": 67, "magnetic_order": "none"}, "notes_on_the_results": {"notes": ["By Löwdin's projections, Sn's valence shell holds 1.77 s and 1.90 p electrons, of which the p orbital along the axis of Vzz holds 0.78 electrons, and the two across it 0.56 each on average. These counts move charge from anions to cations, so they compare only between sites with like neighbours, and to about 0.03 electron. In our tests such counts followed large changes of a gradient, but not always those of about 10%. In a few test crystals an s electron was worth about +3.6 mm/s of shift, and a p electron −0.4."]}, "run_times": {"this_property": ["r²SCAN+rVV10 single point with electric field gradients (10 atoms, 162 k-points): 12 s on 16 vCPUs (Intel Xeon).", "r²SCAN+rVV10 single point (10 atoms, 162 k-points): 12 s on 16 vCPUs (Intel Xeon).", "Together these used 6.4 vCPU-minutes."]}}